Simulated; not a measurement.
{"formula": "Y6CdSi2S14", "space_group": "P3", "property": "refractive index and optical absorption", "method": {"name": "r²SCAN by independent particles, moved to HSE06's gap, without excitons, local fields, phonons or spin–orbit coupling", "program": "dft", "known_error": "In our tests on 54 crystals with direct gaps over 1.2 eV, it missed the refractive index measured below the gap by 3% on average, while Abbe numbers were about a quarter too high, and absorption near the edge was often only half the measured."}, "notes": ["The onsets share the error of HSE06's gap. In our tests on 150 semiconductors to which it gave 1 to 4 eV, HSE06 missed the measured gap by 0.3 eV on average, and was up to about 1 eV too narrow in ionic ones.", "Coordinates of k are in the reciprocal axes of the conventional cell.", "The remaining notes are on the crystal's structure and ground state.", "The gap in r²SCAN is typically 20 to 30% too narrow, by our tests."], "structure": {"cell": {"a": 9.933, "c": 5.661}, "sites": [["Y", "3d", 0.1288, 0.3591, 0], ["Y", "3d", 0.3587, 0.23, 0.4947], ["Cd", "1a", 0, 0, 0.7685], ["Si", "1b", "1/3", "2/3", 0.4118], ["Si", "1c", "2/3", "1/3", 0.9045], ["S", "1b", "1/3", "2/3", 0.7819], ["S", "1c", "2/3", "1/3", 0.2754], ["S", "3d", 0.0954, 0.2593, 0.5288], ["S", "3d", 0.1084, 0.5855, 0.2614], ["S", "3d", 0.2585, 0.1653, 0.0225], ["S", "3d", 0.5226, 0.1081, 0.7561]], "relaxed_in": "r²SCAN", "starting_structure": "a guess, made by putting other elements into another crystal's structure, and relaxing or resizing it with learned potentials"}, "values": {"refractive_index_at_long_wavelengths": 2.53, "electronic_permittivity": 6.39, "refractive_index_at_589_nm": 2.66, "refractive_index_at_589_nm_by_polarisation": {"across c": 2.66, "along c": 2.67}, "birefringence_at_long_wavelengths": 0.01, "birefringence_at_589_nm": 0.008, "abbe_number": 15, "onset_of_direct_absorption_at_1_per_μm_eV": 3.37, "onset_above_band_gap_eV": 0.42, "onset_of_direct_absorption_at_10_per_μm_eV": 3.72, "direct_absorption_at_589_nm_per_μm": 0, "efficiency_of_an_ideal_solar_cell_0.5_μm_thick_by_direct_absorption_percent": 2.7}, "ground_state": {"method": "r²SCAN", "program": "dft", "energy_above_hull_meV_per_atom": 10, "magnetic_order": "none"}, "notes_on_the_results": {"notes": ["Every transition is moved up by 0.58 eV, which makes the least direct gap 3.03 eV, as in HSE06. The band gap in HSE06 is 2.95 eV, and without phonons nothing is absorbed between the two.", "The transition across r²SCAN's least direct gap, at a point near k = (0.55, −0.41, 0.01), is weak: its Kane energy 2|p|²/m is 0.08 eV, as a mean over polarisations (0.11 across c and 0.00 along c). The first transition at that point whose mean Kane energy is 1 eV or more lies 1.15 eV higher.", "Direct absorption that is under 1 per μm, but can still matter in a thick piece, begins at the least direct gap of 3.03 eV.", "Some polarisation reaches 1 per μm at 3.09 eV, and at 3.56 eV all of them do, a spread of 0.47 eV. By axis, it is first reached at 3.09 eV across c and 3.56 eV along c.", "Up to 10 eV, the mean ε₂, smoothed by 0.1 eV, has a peak of 11 at 6.0 eV.", "Sunlight (AM1.5G) offers 2.1 mA/cm² above the band gap of 2.95 eV, of which a film 500 nm thick on a mirror, with no reflection at its front, absorbs 1.1 by direct transitions. With only the radiative loss of a perfect absorber with that gap, a film's efficiency would be 2.7%."]}, "run_times": {"this_property": ["HSE06 single point with band energies (23 atoms, 24 k-points, bands at 2 k-points): 72 s on 16 vCPUs (Intel Xeon).", "r²SCAN single point with independent-particle optics (23 atoms, 36 k-points, 211 bands, k·p interpolation between the k-points): 3.3 min on 4 vCPUs (Intel Xeon).", "r²SCAN single point with independent-particle optics (23 atoms, 36 k-points, 1 k-point for the optics, 68 empty bands): 85 s on 4 vCPUs (Intel Xeon).", "Together these used 38 vCPU-minutes."]}}